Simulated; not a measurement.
{"formula": "LaZr9O20", "space_group": "P1", "property": "electric field gradients and quadrupole couplings", "method": {"name": "r²SCAN", "program": "dft", "known_error": "In our tests on 74 crystals, none a known magnet or with a U, 83 quadrupole couplings lay typically 10% from the measured ones, but small ones can be far off, and in four salts with nearly degenerate d orbitals Fe's Mössbauer splittings were mostly 1.6 to 3 times too large."}, "notes": ["The gradients are for atoms at rest. Vzz is the tensor's principal value of largest size. A coupling is the size of eQVzz/h, for the isotope's tabulated quadrupole moment Q (Stone, IAEA, INDC(NDS)-0833, 2021). A site's number counts its element's sites in the structure's order.", "The gradients are those of the magnetic state, whose order, uneven filling of the orbitals or slight distortion can give a site a gradient or an asymmetry that the structure's symmetry forbids. Where it makes a site's atoms differ, the largest is given. An NQR line leaves out the hyperfine field of that order, which would split it.", "The remaining notes are on the crystal's structure and ground state.", "Where the moments lie on non-metals, the gap in r²SCAN can be far narrower than a hybrid functional's.", "r²SCAN can choose the wrong magnetic order, or give one to a crystal that really has none."], "caution": "Some of these results are doubtful; see the notes after them.", "structure": {"cell": {"a": 6.37, "b": 7.333, "c": 8.423, "alpha": 75.22, "beta": 77.26, "gamma": 71.1}, "sites": [["La", "1a", -0.0041, -0.0086, -0.0029], ["Zr", "1a", 0.2005, 0.8082, 0.6003], ["Zr", "1a", 0.1944, 0.3029, 0.6003], ["Zr", "1a", 0.384, 0.0958, 0.2178], ["Zr", "1a", 0.4146, 0.6093, 0.2055], ["Zr", "1a", 0.5845, 0.9072, 0.803], ["Zr", "1a", 0.606, 0.4202, 0.7902], ["Zr", "1a", 0.8002, 0.2029, 0.3983], ["Zr", "1a", 0.7903, 0.6954, 0.4145], ["Zr", "1a", 0.9731, 0.4953, 0.0071], ["O", "1a", 0.0182, 0.2006, 0.1678], ["O", "1a", 0.1481, 0.6403, 0.09], ["O", "1a", 0.129, 0.5579, 0.4198], ["O", "1a", 0.1769, 0.128, 0.4403], ["O", "1a", 0.2384, 0.9768, 0.7468], ["O", "1a", 0.3134, 0.5098, 0.6865], ["O", "1a", 0.3391, 0.3474, 0.0029], ["O", "1a", 0.396, 0.9118, 0.0488], ["O", "1a", 0.4045, 0.7861, 0.3685], ["O", "1a", 0.5084, 0.3086, 0.2801], ["O", "1a", 0.5292, 0.1527, 0.5995], ["O", "1a", 0.5945, 0.7196, 0.6408], ["O", "1a", 0.6184, 0.5754, 0.9621], ["O", "1a", 0.6644, 0.1256, 0.8778], ["O", "1a", 0.7189, 0.9528, 0.2424], ["O", "1a", 0.766, 0.5404, 0.2378], ["O", "1a", 0.8101, 0.3799, 0.5539], ["O", "1a", 0.9124, 0.9064, 0.4982], ["O", "1a", 0.9235, 0.7651, 0.8281], ["O", "1a", 0.9777, 0.3369, 0.8248]], "relaxed_in": "r²SCAN", "starting_structure": "a calculated one from the Materials Project"}, "values": {"sites": {"La": {"Vzz_1e21_V_per_m2": -9.43, "asymmetry": 0.61, "Vzz_axis": "at 16° to its shortest bond (to O)", "isotope": "139La", "quadrupole_coupling_size_MHz": 47.0, "highest_NQR_line_MHz": 9.67}, "Zr1": {"Vzz_1e21_V_per_m2": 5.91, "asymmetry": 0.11, "isotope": "91Zr", "quadrupole_coupling_size_MHz": 25.1, "highest_NQR_line_MHz": 7.53}, "Zr2": {"Vzz_1e21_V_per_m2": -5.52, "asymmetry": 0.87, "isotope": "91Zr", "quadrupole_coupling_size_MHz": 23.5, "highest_NQR_line_MHz": 6.34}, "Zr3": {"Vzz_1e21_V_per_m2": 4.95, "asymmetry": 0.38, "isotope": "91Zr", "quadrupole_coupling_size_MHz": 21.1, "highest_NQR_line_MHz": 6.15}, "Zr4": {"Vzz_1e21_V_per_m2": -6.41, "asymmetry": 0.94, "isotope": "91Zr", "quadrupole_coupling_size_MHz": 27.3, "highest_NQR_line_MHz": 7.29}, "Zr5": {"Vzz_1e21_V_per_m2": -8.27, "asymmetry": 0.89, "isotope": "91Zr", "quadrupole_coupling_size_MHz": 35.2, "highest_NQR_line_MHz": 9.47}, "Zr6": {"Vzz_1e21_V_per_m2": -4.31, "asymmetry": 0.99, "isotope": "91Zr", "quadrupole_coupling_size_MHz": 18.4, "highest_NQR_line_MHz": 4.86}, "Zr7": {"Vzz_1e21_V_per_m2": -5.98, "asymmetry": 0.9, "isotope": "91Zr", "quadrupole_coupling_size_MHz": 25.4, "highest_NQR_line_MHz": 6.84}, "Zr8": {"Vzz_1e21_V_per_m2": 6.0, "asymmetry": 0.34, "isotope": "91Zr", "quadrupole_coupling_size_MHz": 25.6, "highest_NQR_line_MHz": 7.5}, "Zr9": {"Vzz_1e21_V_per_m2": -6.91, "asymmetry": 0.9, "isotope": "91Zr", "quadrupole_coupling_size_MHz": 29.4, "highest_NQR_line_MHz": 7.9}, "O1": {"Vzz_1e21_V_per_m2": -1.92, "asymmetry": 0.69, "isotope": "17O", "quadrupole_coupling_size_MHz": 1.19, "highest_NQR_line_MHz": 0.33}, "O2": {"Vzz_1e21_V_per_m2": 5.34, "asymmetry": 0.8, "isotope": "17O", "quadrupole_coupling_size_MHz": 3.3, "highest_NQR_line_MHz": 0.903}, "O3": {"Vzz_1e21_V_per_m2": -2.91, "asymmetry": 0.74, "isotope": "17O", "quadrupole_coupling_size_MHz": 1.8, "highest_NQR_line_MHz": 0.498}, "O4": {"Vzz_1e21_V_per_m2": 0.99, "asymmetry": 0.34, "isotope": "17O", "quadrupole_coupling_size_MHz": 0.611, "highest_NQR_line_MHz": 0.179}, "O5": {"Vzz_1e21_V_per_m2": -3.69, "asymmetry": 0.06, "isotope": "17O", "quadrupole_coupling_size_MHz": 2.29, "highest_NQR_line_MHz": 0.685}, "O6": {"Vzz_1e21_V_per_m2": 2.08, "asymmetry": 0.98, "isotope": "17O", "quadrupole_coupling_size_MHz": 1.29, "highest_NQR_line_MHz": 0.342}, "O7": {"Vzz_1e21_V_per_m2": 15.8, "asymmetry": 0.14, "isotope": "17O", "quadrupole_coupling_size_MHz": 9.78, "highest_NQR_line_MHz": 2.92}, "O8": {"Vzz_1e21_V_per_m2": 1.54, "asymmetry": 0.43, "isotope": "17O", "quadrupole_coupling_size_MHz": 0.952, "highest_NQR_line_MHz": 0.276}, "O9": {"Vzz_1e21_V_per_m2": -1.39, "asymmetry": 0.66, "isotope": "17O", "quadrupole_coupling_size_MHz": 0.861, "highest_NQR_line_MHz": 0.241}, "O10": {"Vzz_1e21_V_per_m2": 2.59, "asymmetry": 0.69, "isotope": "17O", "quadrupole_coupling_size_MHz": 1.6, "highest_NQR_line_MHz": 0.446}, "O11": {"Vzz_1e21_V_per_m2": -3.36, "asymmetry": 0.38, "isotope": "17O", "quadrupole_coupling_size_MHz": 2.08, "highest_NQR_line_MHz": 0.607}, "O12": {"Vzz_1e21_V_per_m2": -0.88, "asymmetry": 0.75, "isotope": "17O", "quadrupole_coupling_size_MHz": 0.545, "highest_NQR_line_MHz": 0.15}, "O13": {"Vzz_1e21_V_per_m2": -1.23, "asymmetry": 0.52, "isotope": "17O", "quadrupole_coupling_size_MHz": 0.759, "highest_NQR_line_MHz": 0.217}, "O14": {"Vzz_1e21_V_per_m2": -2.27, "asymmetry": 0.85, "isotope": "17O", "quadrupole_coupling_size_MHz": 1.41, "highest_NQR_line_MHz": 0.381}, "O15": {"Vzz_1e21_V_per_m2": -1.79, "asymmetry": 0.39, "isotope": "17O", "quadrupole_coupling_size_MHz": 1.11, "highest_NQR_line_MHz": 0.322}, "O16": {"Vzz_1e21_V_per_m2": 1.18, "asymmetry": 0.39, "isotope": "17O", "quadrupole_coupling_size_MHz": 0.73, "highest_NQR_line_MHz": 0.213}, "O17": {"Vzz_1e21_V_per_m2": -1.25, "asymmetry": 0.33, "isotope": "17O", "quadrupole_coupling_size_MHz": 0.776, "highest_NQR_line_MHz": 0.228}, "O18": {"Vzz_1e21_V_per_m2": -1.93, "asymmetry": 0.83, "isotope": "17O", "quadrupole_coupling_size_MHz": 1.19, "highest_NQR_line_MHz": 0.325}, "O19": {"Vzz_1e21_V_per_m2": 2.42, "asymmetry": 0.59, "isotope": "17O", "quadrupole_coupling_size_MHz": 1.5, "highest_NQR_line_MHz": 0.423}, "O20": {"Vzz_1e21_V_per_m2": -1.33, "asymmetry": 0.65, "isotope": "17O", "quadrupole_coupling_size_MHz": 0.825, "highest_NQR_line_MHz": 0.231}}}, "ground_state": {"method": "r²SCAN", "program": "dft", "energy_above_hull_meV_per_atom": 80, "magnetic_order": "ferromagnetic", "kind_of_order_is_decided_in_this_method": false}, "notes_on_the_results": {"notes": ["Where the asymmetry is near 1, Vzz's sign and axis say little.", "The remaining notes are on the crystal's structure and ground state.", "The crystal's relaxation moved far from the starting structure.", "Learned potentials relaxed some other structures of this formula and put them higher, and DFT didn't calculate them, so one may still be lower.", "The magnetic order is undecided, since the lowest states are too close to rank with confidence.", "The gap depends on the order: in r²SCAN and on the same k-points, another state, with opposed spins and no net moment, has a gap that is 0.07 eV wider."]}, "run_times": {"this_property": ["r²SCAN single point with electric field gradients (30 atoms, 120 k-points, spin-polarised): 84 s on 16 vCPUs (AMD EPYC)."]}}